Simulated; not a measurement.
{"formula": "YFeGe2", "space_group": "Pnma", "property": "magnetic ordering temperature, exchange couplings and magnons", "method": {"name": "r²SCAN linear response, with a classical Monte Carlo", "program": "The DFT code and UppASD 6.0.2"}, "notes": ["These values belong to the calculated collinear order, which may well not be the real one, and another order would have others.", "The spins are turned slightly, with all the electrons free to relax, and the energy is mapped on E = −Σ J e·e over pairs of unit vectors, so a positive J favours parallel spins.", "The Curie–Weiss temperature is much rougher than an ordering temperature, and can have the wrong sign where couplings compete.", "A coupling's neighbours are the number of such pairs that an atom of its first site has, on average.", "The remaining notes are on the crystal's structure and ground state.", "r²SCAN puts the magnetic metals Cr, Fe and Co too low in energy beside many of their compounds, so one that has been made can seem unstable, most of all where that element is among its competing phases.", "r²SCAN can give a metal moments that are too large, or that the real one lacks, and can choose the wrong order."], "caution": "Some of these results are doubtful; see the notes after them.", "values": {"neel_temperature_K": 679, "mean_field_temperature_K": 1050, "curie_weiss_temperature_K": 652, "model_keeps_the_order": true, "magnon_bandwidth_meV": 358, "fastest_magnon_speed_km_per_s": 39, "slowest_magnon_speed_km_per_s": 31, "mean_spins_with_what_they_induce_μB": {"Fe": 2.35}, "chief_couplings": [{"pair": "Fe–Fe", "distance_Å": 2.89, "neighbours": 2, "spins": "parallel", "J_meV": 87.2}, {"pair": "Fe–Fe", "distance_Å": 3.91, "neighbours": 2, "spins": "parallel", "J_meV": 10.4}, {"pair": "Fe–Fe", "distance_Å": 4.69, "neighbours": 2, "spins": "opposed", "J_meV": -25.4}, {"pair": "Fe–Fe", "distance_Å": 6.11, "neighbours": 4, "spins": "opposed", "J_meV": -6.3}, {"pair": "Fe–Fe", "distance_Å": 6.64, "neighbours": 4, "spins": "opposed", "J_meV": 10.9}, {"pair": "Fe–Fe", "distance_Å": 8.27, "neighbours": 4, "spins": "parallel", "J_meV": 3.7}, {"pair": "Fe–Fe", "distance_Å": 8.27, "neighbours": 2, "spins": "parallel", "J_meV": 1.1}]}, "structure": {"cell": {"a": 7.277, "b": 3.914, "c": 10.158}, "sites": [["Y", "4c", 0.1457, 0.25, 0.1342], ["Fe", "4c", 0.4885, 0.25, 0.8955], ["Ge", "4c", 0.1514, 0.25, 0.8106], ["Ge", "4c", 0.219, 0.25, 0.4375]], "relaxed_in": "r²SCAN", "starting_structure": "a calculated one from the Alexandria database"}, "ground_state": {"method": "r²SCAN", "program": "dft", "energy_above_hull_meV_per_atom": 52, "magnetic_order": "antiferromagnetic"}, "notes_on_the_results": {"notes": ["In this calculation it is a metal.", "All of one atom's couplings add up to: Fe +272 meV. In such a sum each counts as positive where it favours this order. The model fades them out between 12 and 24 Å, and each sum is of the faded ones, though the chief couplings are given whole. In the model, parallel spins lie 52 meV per spin above this order, with the structure held.", "In the model this order is stable against every small turn, so no spiral, canting or other order lies lower.", "The magnons are from linear spin-wave theory without anisotropy. The higher magnons would be broadened by the electrons' spin flips.", "The response is on a k-mesh of 455 points, with a smearing of 0.1 eV.", "A metal's distant couplings converge slowly. In our test on 142 metals of up to 16 atoms, by the force theorem, a k-mesh 1.5 times as fine, with the couplings faded out by 36 Å, changed the mean-field temperature by a median 1%. It changed those stiffnesses and magnon speeds that we would give as values by a median 3%, and one in ten by over 14%, and it reversed the order's stability against small turns in 9 of the metals."]}, "run_times": {"this_property": ["r²SCAN single point (16 atoms, 60 k-points, spin-polarised, light settings): 7 s on 16 vCPUs (Intel Xeon).", "r²SCAN single point with exchange couplings (16 atoms, 455 k-points, spin-polarised): 8.7 min on 16 vCPUs (Intel Xeon).", "UppASD, classical Heisenberg Monte Carlo temperature scan with the model's ground state and spin waves (4 spins and 1,620 couplings per cell, supercells of some thousands of spins): 6.6 min on 2 vCPUs (Intel Xeon).", "Together these used 2.6 vCPU-hours."]}}